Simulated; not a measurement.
{"material": "amorphous SiO₂/largely crystalline HfO₂ with an oxide layer of 75% Ge and 25% Po", "family": "dipole layers between amorphous silica and largely crystalline hafnia", "design": {"dopant": "Po", "codopant": "Ge", "share": 75}, "added_cations_1e14_per_cm2": {"Ge": 5.44, "Po": 1.81}, "method": "Learned potentials made this structure. NEP89 quenched the two films, and PET-MAD relaxed them, and then, with every mass set to 25 u, melted the middle of the stack at 5000 K, held it at 3200 K for 4.5 ps, cooled it to 1400 K in 9 ps and then to 100 K, and relaxed it. r²SCAN at 500 eV (PAW, Γ point, dipole correction) then relaxed it for up to 12 steps, towards 0.12 eV/Å. Atoms tagged 0 stayed where the potentials put them, and those tagged 2 moved as one body. The undoped stacks' and crystalline oxides' values were calculated beforehand in the DFT code, with the same PAW files. A threshold shift is the vacuum step of a blank, which is the same stack with a layer of HfO₂, less this stack's.", "check_against_measurements": "This method missed its check: for six elements, differences between mean shifts were 0.32 V off, where 0.25 was allowed and predicting no change gives 0.44. That supports a large change's direction, and not its size. The other quantities are unchecked. No measured shift was compared for Ge. No measured shift was compared for Po.", "limits": "There is no silicon channel, gate metal or fixed charge, and the layer was put at the interface by hand. The potentials have no explicit long-range electrostatics. PET-MAD's energies favour large dipoles more than r²SCAN's do, so it probably exaggerates differences between layers. The slab's free faces can set its gap. The melt's height is fixed by an assumed volume for each oxide, which the added thickness mostly repeats.", "note": "This is one small glass. Its step scatters from glass to glass by 0.6 to 1.2 V, depending on the layer, so only the mean of many is a prediction. A state's shares are as the DFT code divides it among the atoms, and another division would give other shares.", "zero_of_the_shifts": "The blank only adds HfO₂ to HfO₂, which should shift nothing, yet its vacuum step lies 0.26 ± 0.05 V from that of the stack with no layer, for an unknown cause. So the zero of these shifts is unsure by about that much, and those from the blank were mostly more negative than the measured ones.", "threshold_shift_of_all_cells_V": {"mean": -0.609, "standard_error": 0.074, "cells": 126, "mean_from_the_stack_with_no_layer": -0.348}, "r2SCAN": {"vacuum_step_hafnia_less_silica_eV": -1.145, "slab_gap_eV": 3.831, "highest_filled_state_shares": {"O": 0.96, "Si": 0.0, "Hf": 0.04, "Po": 0.0, "Ge": 0.0}, "lowest_empty_state_shares": {"O": 0.47, "Si": 0.02, "Hf": 0.08, "Po": 0.39, "Ge": 0.04}, "threshold_shift_V": -0.447, "largest_force_left_eV_per_angstrom": 0.083, "dopants": {"Ge": {"effective_coordination_number": 4.34, "oxygen_bond_angstrom": 1.791, "share_of_its_oxygens_on_Si": 0.27, "share_of_its_oxygens_on_Hf": 0.45}, "Po": {"effective_coordination_number": 3.61, "oxygen_bond_angstrom": 2.054, "share_of_its_oxygens_on_Si": 0.0, "share_of_its_oxygens_on_Hf": 0.62}}, "Si_O_Si_bridges": 44, "oxygens_on_one_Si": 8, "O_O_bonds": 0}, "structure_from_the_learned_potentials": {"cell_angstrom": [10.5, 10.5, 29.0], "elements": "O O O Si O O Si O O Si Si Si O O Si Si O Si O Si O Si Si Si O O Si O Si O O O Si Si O O Si O O Si O O Si O O O O O O O O O O Si O Si Si O O Si O O O O O O O O Si O O O O O O O Hf Hf Hf Hf Hf Hf O Hf O Hf O O O O Hf O Hf O O O Hf O O Hf O O O O O O Hf Hf O O O O Hf Hf O O O O O O O O O O Hf O O O O O Hf Hf Hf Hf O Hf O Hf O O O O O Hf Po O O O Ge O O O Po Ge O O Ge O Ge Ge O Ge O O O O O O", "tags": "100100001000001110111101111100100010100001000010111100110001100001110101211222212111111212221122221122111111212121212111212221212211222212121221111111111111111111111111", "positions_angstrom": [[1.882, 0.387, 14.342], [1.394, 6.51, 7.365], [8.62, 4.161, 5.107], [10.208, 7.422, 10.937], [8.257, 10.079, 8.647], [5.277, 7.773, 5.579], [3.845, 8.242, 6.147], [9.301, 0.424, 6.546], [4.862, 8.467, 10.01], [4.896, 7.31, 8.858], [1.675, 0.043, 8.733], [8.517, 4.153, 8.235], [9.757, 8.275, 7.279], [2.667, 0.768, 7.696], [8.352, 9.595, 10.199], [6.305, 3.201, 11.306], [6.225, 1.869, 12.231], [6.628, 7.547, 6.433], [4.593, 5.934, 9.65], [2.963, 1.327, 10.964], [3.995, 2.009, 9.878], [5.917, 8.361, 11.232], [4.367, 3.67, 6.15], [6.934, 0.42, 12.39], [7.353, 8.351, 10.496], [10.176, 3.919, 11.683], [8.894, 4.772, 11.231], [10.084, 9.995, 20.258], [2.022, 5.938, 5.982], [6.277, 7.185, 8.0], [7.958, 0.35, 11.125], [3.202, 4.806, 6.016], [3.911, 0.792, 6.685], [8.727, 9.536, 7.197], [6.362, 2.793, 9.693], [3.847, 7.892, 7.751], [1.632, 6.99, 15.572], [3.892, 2.138, 5.727], [4.679, 3.568, 7.739], [0.535, 7.675, 8.085], [0.061, 2.708, 6.276], [7.574, 4.069, 11.868], [7.195, 4.681, 5.778], [7.486, 8.92, 6.365], [1.434, 8.998, 8.329], [0.747, 5.16, 5.265], [8.049, 7.922, 15.733], [3.81, 9.864, 5.904], [5.673, 6.877, 11.911], [9.754, 8.976, 10.72], [5.914, 9.626, 12.234], [1.713, 2.266, 11.416], [7.202, 4.192, 7.316], [10.064, 4.243, 5.927], [3.14, 8.522, 12.861], [2.307, 7.148, 12.704], [5.148, 2.332, 8.668], [7.341, 6.294, 5.716], [0.371, 0.977, 8.532], [4.62, 5.743, 11.277], [2.264, 0.061, 10.213], [2.702, 7.331, 5.393], [9.688, 4.899, 7.378], [8.979, 2.593, 8.352], [5.714, 4.137, 5.3], [0.083, 6.933, 9.449], [3.18, 6.044, 11.902], [8.493, 4.835, 9.664], [9.943, 1.676, 7.4], [0.977, 7.48, 11.887], [5.21, 1.019, 7.681], [3.702, 0.744, 12.283], [10.07, 0.913, 23.893], [10.271, 7.585, 19.304], [0.489, 9.325, 17.589], [1.321, 3.306, 21.877], [3.074, 4.724, 22.358], [1.321, 2.061, 23.464], [8.327, 7.306, 23.468], [4.053, 8.592, 16.253], [6.573, 4.725, 22.357], [9.976, 0.565, 18.549], [6.18, 2.902, 15.641], [4.928, 8.212, 19.774], [1.684, 4.314, 18.053], [3.476, 0.551, 18.644], [4.792, 4.318, 17.817], [8.332, 8.555, 21.885], [8.416, 9.628, 17.919], [1.323, 5.834, 22.077], [10.074, 9.97, 22.371], [1.325, 8.556, 21.884], [1.684, 3.215, 19.746], [2.86, 6.598, 16.573], [10.077, 8.602, 23.847], [3.072, 8.604, 23.841], [8.322, 2.059, 23.463], [3.071, 3.356, 23.833], [3.324, 2.289, 19.472], [6.519, 5.495, 18.3], [10.072, 3.355, 23.838], [4.822, 0.586, 22.074], [6.252, 9.873, 20.154], [5.303, 1.448, 17.822], [4.942, 6.742, 18.277], [9.37, 3.799, 15.485], [1.307, 8.914, 19.66], [8.483, 3.298, 19.749], [4.824, 5.838, 22.07], [8.364, 1.426, 16.181], [6.57, 3.355, 23.828], [2.884, 4.808, 20.257], [3.071, 9.972, 22.367], [8.667, 6.784, 20.157], [3.077, 6.161, 23.886], [10.052, 9.861, 15.269], [8.325, 0.582, 22.078], [1.487, 0.488, 19.096], [5.012, 9.34, 17.978], [7.704, 3.653, 17.91], [3.072, 0.916, 23.889], [5.302, 7.309, 15.368], [1.32, 0.584, 22.08], [4.82, 3.312, 21.874], [6.572, 9.973, 22.366], [3.237, 2.56, 16.209], [6.574, 6.162, 23.885], [3.329, 9.737, 20.197], [8.328, 3.306, 21.876], [8.325, 5.835, 22.074], [3.168, 5.66, 18.437], [6.774, 0.109, 18.428], [4.821, 2.062, 23.458], [4.826, 7.308, 23.464], [10.073, 6.16, 23.89], [10.074, 4.721, 22.362], [6.932, 4.641, 20.123], [1.324, 7.307, 23.469], [2.796, 7.476, 19.334], [6.575, 8.604, 23.838], [2.027, 8.569, 15.431], [4.824, 8.56, 21.882], [6.57, 0.915, 23.887], [9.432, 7.937, 17.202], [1.123, 3.309, 15.962], [8.073, 1.351, 19.272], [9.153, 6.351, 11.605], [9.735, 4.918, 20.266], [4.84, 2.866, 16.792], [4.476, 9.855, 14.818], [1.481, 3.375, 13.928], [0.609, 1.373, 16.627], [7.017, 6.585, 14.719], [3.276, 10.148, 13.577], [7.644, 0.166, 13.814], [1.868, 6.406, 14.09], [1.268, 10.227, 15.924], [10.304, 2.513, 19.207], [0.531, 2.706, 12.631], [9.074, 0.704, 14.679], [0.197, 6.739, 16.197], [7.877, 3.221, 16.178], [6.687, 7.193, 19.989], [8.32, 6.493, 18.176], [2.836, 10.236, 16.937], [9.844, 1.62, 13.36], [5.062, 4.227, 11.593], [7.01, 5.264, 16.205]]}, "structure_after_r2SCAN": {"cell_angstrom": [10.5, 10.5, 29.0], "elements": "O O O Si O O Si O O Si Si Si O O Si Si O Si O Si O Si Si Si O O Si O Si O O O Si Si O O Si O O Si O O Si O O O O O O O O O O Si O Si Si O O Si O O O O O O O O Si O O O O O O O Hf Hf Hf Hf Hf Hf O Hf O Hf O O O O Hf O Hf O O O Hf O O Hf O O O O O O Hf Hf O O O O Hf Hf O O O O O O O O O O Hf O O O O O Hf Hf Hf Hf O Hf O Hf O O O O O Hf Po O O O Ge O O O Po Ge O O Ge O Ge Ge O Ge O O O O O O", "tags": "100100001000001110111101111100100010100001000010111100110001100001110101211222212111111212221122221122111111212121212111212221212211222212121221111111111111111111111111", "positions_angstrom": [[2.023, 0.81, 14.149], [1.394, 6.51, 7.365], [8.62, 4.161, 5.107], [10.228, 7.47, 10.933], [8.257, 10.079, 8.647], [5.277, 7.773, 5.579], [3.845, 8.242, 6.147], [9.301, 0.424, 6.546], [4.889, 8.492, 9.997], [4.896, 7.31, 8.858], [1.675, 0.043, 8.733], [8.517, 4.153, 8.235], [9.757, 8.275, 7.279], [2.667, 0.768, 7.696], [8.379, 9.637, 10.198], [6.324, 3.251, 11.309], [6.271, 1.927, 12.235], [6.628, 7.547, 6.433], [4.603, 5.949, 9.662], [2.954, 1.419, 10.876], [3.946, 2.093, 9.787], [5.951, 8.41, 11.214], [4.367, 3.67, 6.15], [6.992, 0.49, 12.394], [7.386, 8.39, 10.485], [10.232, 4.077, 11.54], [8.887, 4.864, 11.181], [10.435, 10.711, 20.061], [2.022, 5.938, 5.982], [6.277, 7.185, 8.0], [8.001, 0.397, 11.12], [3.202, 4.806, 6.016], [3.911, 0.792, 6.685], [8.727, 9.536, 7.197], [6.353, 2.798, 9.706], [3.847, 7.892, 7.751], [1.86, 7.527, 15.503], [3.892, 2.138, 5.727], [4.679, 3.568, 7.739], [0.535, 7.675, 8.085], [0.061, 2.708, 6.276], [7.606, 4.121, 11.842], [7.195, 4.681, 5.778], [7.486, 8.92, 6.365], [1.434, 8.998, 8.329], [0.747, 5.16, 5.265], [8.255, 8.575, 15.542], [3.81, 9.864, 5.904], [5.722, 6.925, 11.896], [9.786, 9.023, 10.706], [6.018, 9.649, 12.257], [1.731, 2.373, 11.332], [7.202, 4.192, 7.316], [10.064, 4.243, 5.927], [3.166, 8.749, 12.712], [2.383, 7.34, 12.647], [5.148, 2.332, 8.668], [7.341, 6.294, 5.716], [0.371, 0.977, 8.532], [4.655, 5.793, 11.29], [2.249, 0.108, 10.215], [2.702, 7.331, 5.393], [9.688, 4.899, 7.378], [8.979, 2.593, 8.352], [5.714, 4.137, 5.3], [0.103, 6.946, 9.461], [3.229, 6.18, 11.904], [8.45, 4.906, 9.627], [9.943, 1.676, 7.4], [0.985, 7.532, 11.901], [5.21, 1.019, 7.681], [3.82, 0.888, 12.116], [10.43, 1.64, 23.671], [10.564, 8.298, 19.154], [0.802, 9.964, 17.434], [1.681, 4.033, 21.655], [3.433, 5.451, 22.137], [1.681, 2.788, 23.243], [8.686, 8.033, 23.246], [4.319, 9.101, 16.163], [6.933, 5.452, 22.136], [10.288, 1.249, 18.378], [6.424, 3.589, 15.344], [5.286, 8.94, 19.564], [2.033, 4.997, 17.822], [3.786, 1.228, 18.404], [5.113, 5.003, 17.534], [8.692, 9.282, 21.664], [8.721, 10.323, 17.753], [1.682, 6.561, 21.856], [10.434, 10.697, 22.149], [1.684, 9.282, 21.663], [1.999, 3.914, 19.515], [3.149, 7.216, 16.442], [10.437, 9.329, 23.626], [3.432, 9.331, 23.619], [8.682, 2.786, 23.241], [3.43, 4.083, 23.612], [3.63, 2.998, 19.174], [6.855, 6.16, 18.006], [10.431, 4.082, 23.617], [5.181, 1.312, 21.852], [6.562, 10.638, 19.913], [5.578, 2.149, 17.539], [5.294, 7.444, 18.051], [9.654, 4.267, 15.272], [1.643, 9.578, 19.458], [8.831, 4.006, 19.525], [5.184, 6.565, 21.848], [8.455, 1.966, 16.019], [6.93, 4.082, 23.607], [3.226, 5.489, 20.05], [3.43, 10.699, 22.145], [8.956, 7.467, 19.936], [3.437, 6.888, 23.665], [10.225, 10.316, 15.252], [8.684, 1.309, 21.857], [1.814, 1.183, 18.864], [5.348, 10.037, 17.749], [7.984, 4.285, 17.679], [3.432, 1.642, 23.668], [5.542, 7.8, 15.221], [1.68, 1.31, 21.858], [5.179, 4.039, 21.653], [6.932, 10.7, 22.145], [3.49, 3.288, 15.917], [6.934, 6.889, 23.664], [3.662, 10.45, 19.981], [8.688, 4.033, 21.655], [8.685, 6.562, 21.853], [3.526, 6.305, 18.256], [7.095, 0.857, 18.18], [5.18, 2.788, 23.237], [5.185, 8.035, 23.243], [10.433, 6.887, 23.669], [10.434, 5.448, 22.141], [7.338, 5.428, 19.866], [1.684, 8.034, 23.247], [3.14, 8.174, 19.095], [6.935, 9.331, 23.617], [2.242, 9.09, 15.275], [5.183, 9.287, 21.661], [6.93, 1.642, 23.665], [9.682, 8.657, 16.974], [1.331, 3.875, 15.739], [8.394, 2.06, 19.082], [9.129, 6.439, 11.594], [10.101, 5.596, 20.039], [5.093, 3.544, 16.511], [4.635, 10.231, 14.599], [1.584, 3.715, 13.738], [0.83, 1.95, 16.393], [7.268, 7.247, 14.511], [3.345, 10.377, 13.445], [7.754, 0.331, 13.809], [2.041, 6.73, 14.118], [1.501, 10.774, 15.798], [10.628, 3.222, 18.92], [0.606, 2.927, 12.537], [9.14, 1.059, 14.619], [0.438, 7.312, 16.153], [8.109, 3.83, 15.945], [7.016, 7.978, 19.822], [8.595, 7.214, 17.95], [3.118, 10.825, 16.731], [9.867, 1.92, 13.266], [5.08, 4.273, 11.606], [7.413, 5.878, 15.938]]}, "run_times": ["melt and quench of 2 cells with the learned potential PET-MAD, 64 runs (168 atoms): 3,401 to 5,595 s each on 4 vCPUs (AMD EPYC, Intel Xeon).", "r²SCAN relaxation, 128 runs (168 atoms): 415 to 2,333 s each on 16 vCPUs (AMD EPYC, Intel Xeon).", "HSE06 single point, 4 runs (168 atoms): 967 to 1,011 s each on 16 vCPUs (AMD EPYC)."]}